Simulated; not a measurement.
{"formula": "TlScF4", "space_group": "C2/c", "property": "Bader charges", "method": {"name": "r²SCAN, with Bader's analysis of the density", "program": "our DFT code", "known_error": "In our tests on over 100 crystals, our DFT code's and VASP's mean charges of an element differed by 0.01 e in the median, and by about 0.3 e at most, in perchlorates, where our DFT code's match a calculation with all the electrons."}, "notes": ["A Bader charge is not an oxidation state: in a salt it's usually smaller, and in an alloy it also counts how the atoms share the space.", "Our own script averages the atoms' charges, and gives any maximum of the density on a bond between two like atoms of a non-metal or metalloid to those atoms.", "The values leave out spin–orbit coupling.", "The remaining notes are on the crystal's structure and ground state.", "The gap of a halide in r²SCAN is typically 25 to 35% too narrow, by our tests.", "With spin–orbit coupling a gap in r²SCAN is usually too narrow, so it needn't be nearer the real one than the gap without."], "structure": {"cell": {"a": 13.614, "b": 5.314, "c": 5.691, "beta": 107.24}, "sites": [["Tl", "4e", 0, 0.2343, 0.25], ["Sc", "4c", 0.25, 0.25, 0], ["F", "8f", 0.1076, 0.3761, 0.9308], ["F", "8f", 0.2093, 0.0472, 0.6802]], "relaxed_in": "r²SCAN", "starting_structure": "a calculated one from the Alexandria database"}, "values": {"mean_charges_e": {"Tl": 0.88, "Sc": 2.26, "F": -0.79}, "mean_basin_volumes_Å3": {"Tl": 29.0, "Sc": 8.2, "F": 15.3}}, "ground_state": {"method": "r²SCAN", "program": "our DFT code", "energy_above_hull_meV_per_atom": 0, "magnetic_order": "none"}, "run_times": {"this_property": ["Our DFT code, r²SCAN single point with Bader charges (12 atoms, 200 k-points): 25 s on 4 vCPUs (Intel Xeon)."]}}